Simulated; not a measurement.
{"formula": "MgZrAu4", "space_group": "C2/m", "property": "electric field gradients and quadrupole couplings", "method": {"name": "r²SCAN", "program": "dft", "known_error": "These runs use's own PAW data, which differ from the ground state's."}, "notes": ["The gradients are for atoms at rest. Vzz is the tensor's principal value of largest size. A coupling is the size of eQVzz/h, for the isotope's tabulated quadrupole moment Q (Stone, IAEA, INDC(NDS)-0833, 2021). A site's number counts its element's sites in the structure's order.", "Spin–orbit coupling is left out, which can move the gradients at and beside Au. In our tests it moved some heavy elements' by next to nothing, and Bi's in Bi₂Se₃ by over half."], "caution": "Some of these results are doubtful; see the notes after them.", "values": {"sites": {"Mg": {"Vzz_1e21_V_per_m2": 0.41, "asymmetry": 0.92, "isotope": "25Mg", "quadrupole_coupling_size_MHz": 1.97, "highest_NQR_line_MHz": 0.527}, "Zr": {"Vzz_1e21_V_per_m2": 3.28, "asymmetry": 0.58, "isotope": "91Zr", "quadrupole_coupling_size_MHz": 14.0, "highest_NQR_line_MHz": 3.96}, "Au1": {"Vzz_1e21_V_per_m2": -14.7, "asymmetry": 0.5, "Vzz_axis": "along its bonds to Au and Zr", "isotope": "197Au", "quadrupole_coupling_size_MHz": 195, "highest_NQR_line_MHz": 102}, "Au2": {"Vzz_1e21_V_per_m2": -14.8, "asymmetry": 0.12, "Vzz_axis": "along its bonds to Au and Mg", "isotope": "197Au", "quadrupole_coupling_size_MHz": 196, "highest_NQR_line_MHz": 98.4}}}, "structure": {"cell": {"a": 9.401, "b": 3.543, "c": 7.048, "beta": 111.5}, "sites": [["Mg", "2a", 0, 0, 0], ["Zr", "2c", 0, 0, 0.5], ["Au", "4i", 0.3359, 0, 0.6687], ["Au", "4i", 0.3369, 0, 0.1666]], "relaxed_in": "r²SCAN", "starting_structure": "a calculated one from the Alexandria database"}, "ground_state": {"method": "r²SCAN", "program": "dft", "energy_above_hull_meV_per_atom": 30, "magnetic_order": "none"}, "notes_on_the_results": {"notes": ["By Löwdin's projections in the DFT code, Au1's d orbitals hold 9.66 electrons, and dxy + dx²−y² − (dxz + dyz)/2 − dz² is +0.05, with z along the axis of Vzz; Au2's d orbitals hold 9.71 electrons, and dxy + dx²−y² − (dxz + dyz)/2 − dz² is +0.01, with z along the axis of Vzz. These counts move charge from anions to cations, so they compare only between sites with like neighbours, and to about 0.03 electron. A positive imbalance makes Vzz more positive, but uneven p orbitals, which aren't counted, often outweigh it.", "The gradient at Au1 and Au2 is less sure than the known error says. Those of linear gold(I) were 11 to 38% too small, and those of square-planar gold(III) up to 1.9 mm/s off, most of all where the measured one is near zero.", "At Mg and Zr, a coarser mesh of k-points may change the gradient by up to a quarter, or by 0.04 × 10²¹ V/m² where it is small.", "Where the asymmetry is near 1, Vzz's sign and axis say little.", "The remaining notes are on the crystal's structure and ground state.", "The crystal lies 30 meV per atom above another structure of this formula, one built by analogy with a form of MgPdAu₄, in space group Cmmm."]}, "run_times": {"this_property": ["r²SCAN single point with electric field gradients (6 atoms, 3,840 k-points): 32 s on 16 vCPUs (Intel Xeon).", "r²SCAN single point with electric field gradients on a coarser k-mesh as a check (6 atoms, 1,728 k-points): 84 s on 4 vCPUs (Intel Xeon).", "r²SCAN single point (6 atoms, 945 k-points): 42 s on 4 vCPUs (AMD EPYC).", "Together these used 17 vCPU-minutes."]}}